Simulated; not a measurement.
{"defect": "Ge in place of Si", "place": "5.5 Å into the amorphous SiO₂ from interface 2, strained Si₀.₇₅Ge₀.₂₅(001) under SiO₂", "stack": "SiO₂ on strained Si₀.₇₅Ge₀.₂₅(001)", "series": ["Ge on the Si site of amorphous SiO₂ in a stack of SiO₂ on strained Si₀.₇₅Ge₀.₂₅(001), by its depth at interface 2, strained Si₀.₇₅Ge₀.₂₅(001) under SiO₂"], "model": "The clean cell has 208 atoms and is 10.9 × 10.9 Å in the plane. It repeats 18 Å of Si₀.₇₅Ge₀.₂₅ and 12 Å of amorphous SiO₂, with no vacuum. In the plane the Si₀.₇₅Ge₀.₂₅ has r²SCAN's lattice constant of Si (a = 5.444 Å). The alloy is ordered, but its atoms that bond to the film's anions are all Si, and so are those that bear H. Its band edges are those of a 16-atom cell of another order, which in r²SCAN lay within 0.06 eV (about 10% of the gap) of the mean of six random 64-atom ones. The film is one small, fully bonded network of about 2.2 g/cm³, which stands in for the glass. The channel's atoms with one, two and three bonds to O number 2, 5 and 2 at interface 1, and 2, 5 and 0 at interface 2. The cell has the bonds of a model of SiO₂ on Si(001). That is one of 48 networks that were annealed by switching bonds under a model of springs, with six H atoms on chosen sorts of site. The learned potential PET-MAD relaxed the lowest, and r²SCAN chose among eight for a low energy, a clean gap, a small field in the channel and a usual density. The cell was aged until 47 anneals and pushes with PET-MAD proposed nothing that r²SCAN put 0.01 eV lower. r²SCAN then relaxed its atoms and its period. A real interface has many local structures, and this is only one. The disorder of so small a cell leaves a built-in field of about 0.5 V/nm in the film, in HSE06, which shifts its levels with depth. The alloy's order has two planes of pure Si and two of half Ge in turn, which a trend with depth will follow. The three planes beside interface 2 have no Ge.", "method": "Plane-wave PAW DFT in our DFT code, with waves that fade out about a cutoff of 510 eV and end at 561, the one k-point (¼, ¼, ¼) and 0.01 eV of Gaussian smearing. The meta-GGA r²SCAN and the screened hybrid HSE06 each relaxed all the atoms, at a fixed lattice. The learned potential PET-MAD, which knows no charge, relaxed 46 starts near this site and proposed 10 forms. Rough neutral single points, and then the relaxed states' orbitals, suggested which charges could be stable with the Fermi level between about -1.6 and 2.5 eV on HSE06's scale below. No charge past ±4 was tried, nor past ±2 in a cell that differs from the clean one only by an O atom or an added H. r²SCAN relaxed the likeliest forms, and some that were built by rule, with the charge 0, −1 or −2. In each charge that it held, it also relaxed any new form among the lowest two that another learned potential found from those forms and 32 or more distortions. That search had two rounds, whose starts and forms are counted together, repeats included. The second had more and other distortions, and handed up to twice as many forms to r²SCAN. HSE06 relaxed the lowest of them and further starts, with the charge 0 or −1. Each charge's lowest state was then solved again, in every functional, with a free spin and a search for lower electronic states. A charge counts only if it stays at the defect. Its periodic images are removed by this study's own solution of Komsa and Pasquarello's model, with a Gaussian charge and a fitted dipole between layers of calculated permittivity, lined up at the far atoms. As a check, HSE06 relaxed each state again in a cell of twice the area, without that search. A layer's band edges are calculated apart, in the same functional on a k-mesh, and lined up by the potential at its inner atoms. They are the bulk material's, and lack a thin layer's confinement, though a monolayer's are those of the lone sheet. A crystal's have r²SCAN's shift from spin–orbit coupling, which nothing else has, and a glass's lie in the tails of its bands. No energy has vibrations or temperature.", "known_errors": "Against 10 measured levels of dangling bonds at Si and SiC under SiO₂, HSE06 was 0.58 eV off on average (28% of the gap). That failed our check, as it did no better between like cases than predicting no change. On Si its +1/0 levels were on average 0.31 eV too low (28%), and its 0/−1 levels 0.13 eV too high (12%). On SiC those of a C adatom over a second-layer C, which may not be the measured centre, were 2.01 eV too high (62%). Against 46 measured levels of main-group defects in bulk crystals, placed in the middle of such stacks' channels, HSE06 gave a value for 43, and was 0.13 eV off on average (7% of the gap). That missed our marks, but beat predicting no change between like cases. Against 24 measured levels of transition metals placed likewise, HSE06 was 0.18 eV off on average (13% of the gap). That passed our check. Against 9 measured levels in insulators, which are less surely assigned, HSE06 gave a value for 7, and was 0.54 eV off on average (8% of the insulator's calculated gap), mostly too low. That missed our marks, but beat predicting no change between like cases. Against 36 measured valence offsets at insulators, HSE06 was 0.73 eV off on average (36% of their size), mostly too low. That missed our marks, but beat predicting no change between like cases. HSE06's isotropic hyperfine couplings were a median of 22% from 9 measured ones. That missed our marks, but beat predicting no change between like cases. A 4×4 k-mesh moved r²SCAN's formation energies of seven defects by up to 0.03 eV (about 1%) in a stack on Si that is 12 Å wide, and a Si vacancy's by 0.18 eV (about 5%) in one of 11 Å. The search for forms had one round unless the method says two, and it can miss a lower one, above all in a glass. After one round, a harder search put some charge over 0.1 eV lower in r²SCAN in 18 of 70 random defects, by 0.55 eV on average (19% of those formation energies) and up to 1.3. After two, a third round did so in 8 of 50 others, by 0.47 eV on average (23% of those formation energies) and up to 1.0. A state with fewer than two unpaired electrons had our DFT code's light search for lower electronic states, and its standard one lowered none of 180 such states. In 139 defects, VASP's r²SCAN levels on the same structures differed by 0.02 eV on average (0.8% of the first layer's HSE06 gap).", "notes": ["None of the other charges that were tried gave HSE06 a deep level in that range. This cell can't show a shallow level.", "The defect may have further levels in its own layer's wider gap, since a charge whose orbital lies in the bands of Si₀.₇₅Ge₀.₂₅ can't be kept on it here."], "conventions": "Edges, levels and orbitals count from each functional's own valence edge of Si₀.₇₅Ge₀.₂₅, where that layer comes nearest to the defect. A formation energy has the Fermi level there, and exchanges atoms with Ge and Si. A solid element has its r²SCAN structure, a dense k-mesh, and no spin unless it's Cr, Mn, Fe, Co or Ni. Atoms keep their numbers in the clean stack. The near atoms' places count from the defect's centre, with z across the layers. Each is at its periodic image nearest that, so a bond may cross the cell's edge. An IAO charge is an atom's charge in our DFT code's intrinsic atomic orbitals.", "the_site_in_the_clean_stack_in_HSE06": {"atoms": [{"atom": "Si141", "bonds_angstrom": ["O 1.606", "O 1.615", "O 1.616", "O 1.631"], "bond_angles_degrees": [106.6, 108.4, 108.7, 109.5, 111.6, 112.0], "iao_charge": 1.86}]}, "band_edges_eV": {"HSE06": {"Si₀.₇₅Ge₀.₂₅": {"valence": 0.0, "conduction": 0.91}, "amorphous SiO₂": {"valence": -4.07, "conduction": 3.41}}, "HISS": {"Si₀.₇₅Ge₀.₂₅": {"valence": 0.0, "conduction": 1.17}, "amorphous SiO₂": {"valence": -4.58, "conduction": 3.96}}, "TASK": {"Si₀.₇₅Ge₀.₂₅": {"valence": 0.0, "conduction": 0.84}, "amorphous SiO₂": {"valence": -3.83, "conduction": 4.67}}, "r²SCAN": {"Si₀.₇₅Ge₀.₂₅": {"valence": 0.0, "conduction": 0.57}, "amorphous SiO₂": {"valence": -3.45, "conduction": 2.91}}, "G₀W₀ from HSE06, in the bulk crystal, on HSE06's scale, with no like correction to the defect's levels": {"known_error": "G₀W₀'s edges aren't shown to be better than the hybrids'. It has no vertex terms or vibrations, its gap of Si is 1.41 eV, or 26% over the 1.12 measured at room temperature, and a start from r²SCAN made seven crystals' gaps 6 to 15% narrower.", "Si₀.₇₅Ge₀.₂₅": {"valence": -0.55, "conduction": 0.63}}}, "lowest held charges as the Fermi level rises through the gap of Si₀.₇₅Ge₀.₂₅": {"HSE06": ["0"], "HISS": ["0"], "TASK": ["0"], "r²SCAN": ["0"]}, "charge_states": [{"charge": "0", "formation_energy_eV": {"HSE06": 3.72, "HISS": 3.92, "r²SCAN": 3.81}, "in_HSE06": {"net_spin_moment_mu_B": 0, "atoms": [{"atom": "Ge209", "bonds_angstrom": {"O149": 1.719, "O150": 1.726, "O182": 1.728, "O163": 1.745}, "bond_angles_degrees": [105.1, 108.0, 108.3, 110.5, 112.1, 112.5], "iao_charge": 1.74}], "new_bonds_angstrom": {"O149–Ge209": 1.72, "O150–Ge209": 1.73, "O163–Ge209": 1.74, "O182–Ge209": 1.73}, "largest_move_of_a_host_atom_angstrom": {"within 5 Å": 0.18, "beyond": 0.1}, "included_correction_for_periodic_images_eV": 0.0, "near_atoms_angstrom": {"Ge209": [0.0, 0.0, 0.0], "O149": [0.73, -0.16, -1.55], "O150": [1.32, 0.15, 1.1], "O182": [-0.89, 1.48, 0.02], "O163": [-1.0, -1.38, 0.36], "Si122": [0.52, -0.91, -2.96], "Si132": [-1.89, 2.35, -0.9], "Si140": [-1.24, -2.57, 1.44], "Si136": [2.09, 1.03, 2.2], "O169": [-1.05, -1.15, -3.18], "O158": [-2.85, 1.35, -1.74], "O170": [-1.16, -1.89, 2.91], "O165": [1.27, 2.4, 2.49], "O159": [-0.17, -3.77, 1.2], "O179": [1.26, -2.35, -2.94], "O193": [-1.11, 3.39, -1.87], "O189": [2.3, 0.03, 3.46]}}, "change of HSE06's formation energy in a cell of twice the area, eV": 0.0}], "to_add_to_HSE06's_formation_energies_eV": {"with Si from amorphous SiO₂ that is in equilibrium with the element O": -8.58}, "charges_tried_and_not_held": {"HSE06": {"−1": "an electron lay in the stack's own empty states, wholly or in part"}, "r²SCAN": {"−1": "an electron lay in the stack's own empty states, wholly or in part", "−2": "an electron lay in the stack's own empty states, wholly or in part"}}, "agreement_of_the_functionals": {"formation_energies_of_one_sign": "1 of 1"}, "run_times": ["r²SCAN relaxation in our DFT code, 7 runs (208 atoms): 37 to 527 s each on 16 vCPUs (AMD EPYC, Intel Xeon).", "search of the defect's forms with the learned potential PET-MAD, 2 runs (208 atoms): 160 to 238 s each on 16 vCPUs (AMD EPYC).", "r²SCAN single point with a search for lower states in our DFT code, 2 runs (208 atoms): 97 to 110 s each on 16 vCPUs (AMD EPYC).", "r²SCAN rough single points on the proposed forms in our DFT code, 2 runs (208 atoms): 27 to 87 s each on 16 vCPUs (AMD EPYC, Intel Xeon 6975P-C).", "relaxations with a learned potential, and not DFT, 2 runs (208 atoms): 8 to 11 s each on one shared H100.", "HSE06 relaxation in our DFT code, 3 runs (208 atoms): 221 to 4,548 s each on 16 vCPUs (AMD EPYC, Intel Xeon).", "HSE06 single point with a search for lower states in our DFT code (208 atoms): 34 s on one H100.", "HSE06 single point with a search for lower states in our DFT code (208 atoms): 493 s on 32 vCPUs (AMD EPYC).", "HISS single point with a search for lower states in our DFT code (208 atoms): 518 s on 32 vCPUs (AMD EPYC).", "HISS single point with a search for lower states in our DFT code (208 atoms): 58 s on one H200.", "TASK single point with a search for lower states in our DFT code, 2 runs (208 atoms): 91 to 187 s each on 16 vCPUs (AMD EPYC, Intel Xeon 6975P-C).", "HSE06 relaxation in our DFT code (416 atoms): 40 s on one H200.", "HSE06 relaxation in our DFT code (416 atoms): 654 s on 32 vCPUs (AMD EPYC)."]}